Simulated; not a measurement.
{"formula": "Y2MnFe2", "space_group": "Pmmn", "property": "orbital make-up of the electronic states", "method": {"name": "r²SCAN, with Löwdin's projections of the states", "program": "our DFT code", "known_error": "In our tests on 61 crystals, our DFT code and VASP agreed within 0.05 eV on a centre and 1 point on a share nine times in ten, but another choice of orbitals often changes a share by 10 to 60% of itself, and typically moves a centre by 0.1 eV, or by 0.3 for an early metal's d and 0.7 for a metal's p."}, "notes": ["Our DFT code projects the states on free atoms' orbitals, made orthogonal by Löwdin's method, and our own script averages over energy, so counts and shares are approximate.", "A shell's centre is the mean energy of the middle 80% of its filled states, over all its element's atoms, and its marks are the means around their 10% and 90% points. Its count includes its share of the bonds, so a formally empty shell has one too.", "Energies are from the Fermi level, and states are counted down to −12 eV, or −17 for Y 4d. A shell may have gaps between its marks, so its centre is a mean and needn't be a level. Weight in a distant band can pull a mark far out, and the centre too.", "Densities of states are of both spins, and are converged to about 5%, except beside narrow peaks and in dips. Those at the Fermi level are averaged over about 0.1 eV, so beside a steep edge they take in its tail.", "The rest of the states lies in shells that aren't named, such as most elements' outer s, or in no orbital, as between the atoms. Most metals' empty p shells aren't projected on, so their neighbours' counts and shares take in part of that weight.", "The d shell of Y is wide enough to take in part of the neighbours' states, so its weight in the filled states and at the Fermi level can be too high.", "The remaining notes are on the crystal's structure and ground state.", "r²SCAN puts the magnetic metals Cr, Fe and Co too low in energy beside many of their compounds, so one that has been made can seem unstable, most of all where that element is among its competing phases.", "r²SCAN can give a metal moments that are too large, or that the real one lacks, and can choose the wrong order."], "structure": {"origin_choice": 2, "cell": {"a": 5.284, "b": 8.816, "c": 4.264}, "sites": [["Y", "4e", 0.25, 0.5527, 0.2304], ["Mn", "2a", 0.25, 0.25, 0.7772], ["Fe", "4f", 0.5057, 0.25, 0.2665]], "relaxed_in": "r²SCAN", "starting_structure": "a calculated one from the Alexandria database"}, "values": {"filled_shells": {"Y 4d": {"electrons_per_atom": 2.2, "centre_eV": -1.78, "lower_mark_eV": -3.8, "upper_mark_eV": -0.4}, "Mn 3d": {"electrons_per_atom": 5.6, "centre_eV": -2.84, "lower_mark_eV": -3.8, "upper_mark_eV": -0.9}, "Fe 3d": {"electrons_per_atom": 6.8, "centre_eV": -2.31, "lower_mark_eV": -3.7, "upper_mark_eV": -0.6}}, "states_at_the_fermi_level_per_eV_per_atom": 0.71, "mean_states_per_eV_per_atom_in_ranges_from_the_fermi_level": {"−1.5 to 0 eV": 1.06, "−0.3 to 0 eV": 0.91, "0 to 0.3 eV": 0.64, "0 to 1.5 eV": 1.11}, "shares_at_the_fermi_level_percent": {"Fe 3d": 42, "Y 4d": 29, "Mn 3d": 12, "the rest": 17}, "states_at_the_fermi_level_per_eV_per_atom_of_its_element": {"Y 4d": 0.51, "Mn 3d": 0.43, "Fe 3d": 0.74}}, "ground_state": {"method": "r²SCAN", "program": "our DFT code", "energy_above_hull_meV_per_atom": 126, "magnetic_order": "antiferromagnetic"}, "notes_on_the_results": {"notes": ["Within 1.5 eV of the Fermi level the density of states, per eV and atom and averaged over about 0.1 eV, is highest (1.58) at +1.05 eV. Within 1.5 eV of the Fermi level it is lowest (0.46) at +0.25 eV.", "The remaining notes are on the crystal's structure and ground state.", "The crystal's relaxation began in space group Immm with 5 atoms in the primitive cell, and didn't keep that symmetry."]}, "run_times": {"this_property": ["Our DFT code, r²SCAN single point with density of states (20 atoms, 112 k-points, 832-point k-mesh for the density of states, spin-polarised): 1.9 min on 16 vCPUs (AMD EPYC)."]}}